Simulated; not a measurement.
{"formula": "Ba2BiIrO6", "space_group": "Fm-3m", "property": "effective masses", "method": {"name": "HSE06 without spin–orbit coupling or phonons, as the bare bands' conductivity masses, averaged over each edge's carriers at 300 K", "program": "dft", "known_error": "Our tests don't cover masses that fail their checks, or that are from a gap under 0.1 eV."}, "notes": ["Spin–orbit coupling on its heavy atoms can change the masses markedly.", "The remaining notes are on the crystal's structure and ground state.", "Without a U, r²SCAN can turn an insulating oxide or halide with moments into a metal.", "The magnetic orders were compared without spin–orbit coupling, which is strong on Ir, and can change which is lowest.", "r²SCAN can give a metal moments that are too large, or that the real one lacks, and can choose the wrong order."], "caution": "Some of these results are doubtful; see the notes after them.", "structure": {"cell": {"a": 8.498}, "sites": [["Ba", "8c", 0.25, 0.25, 0.25], ["Bi", "4a", 0, 0, 0], ["Ir", "4b", 0.5, 0.5, 0.5], ["O", "24e", 0.2683, 0, 0]], "relaxed_in": "r²SCAN", "starting_structure": "a calculated one from the Materials Project"}, "values": {"electron_mass_mₑ": null, "hole_mass_mₑ": null}, "ground_state": {"method": "r²SCAN", "program": "dft", "energy_above_hull_meV_per_atom": 26, "magnetic_order": "ferromagnetic"}, "notes_on_the_results": {"notes": ["Electrons at 300 K, from the DFT code's levels in HSE06, without spin–orbit coupling, which isn't set up here for magnets. The sums are on a k-mesh of 3,584 points, which is filled where there are carriers. HSE06's levels were found at 1,774 distinct points, and give a gap of 1.10 eV. Of the electrons, 33% lie in one valley at L, 33% in one valley at L, at the same level and 33% in one valley at L, at the same level.", "Over all their valleys, the conductivity mass is 1.60 mₑ in all directions. The density-of-states mass is 2.46 mₑ, and so the complexity factor is 1.9, which is that mass over the conductivity mass's harmonic mean in all three directions, both unrounded, to the power 3/2. Among the calculated states within 0.1 eV of the edge and the valleys within 0.2 eV, the next band of its spin lies at least 0.14 eV higher at the same wavevector.", "HSE06 can misplace one valley against another by 0.1 eV. The assured values, the least that are left with any one moved that far, though none beyond 0.2 eV is moved towards the edge, are 1.21 mₑ for the density-of-states mass and 0.7 for the complexity factor. With such a move either way, of the farther valleys too, or with none, the conductivity mass is estimated at 1.55 to 1.62 mₑ.", "The electrons' edge is of the minority spin. The density-of-states mass is that of one band with both spins which would hold as many carriers. The masses are averaged over any magnetic domains, with the moments held in their order, which a real crystal may have lost at 300 K.", "The electrons' figures aren't settled, and so give no value, since the sums were checked on no finer k-mesh, which would pass the 2,500 k-points at which we stop.", "The holes' masses in HSE06 aren't settled, since a k-mesh that is fine enough for these valleys would pass the 2,500 k-points at which we stop.", "HSE06 can hold up moments and open a false gap in a compound of a 4d or 5d metal that is really a metal, as many ruthenates and molybdates are.", "The remaining notes are on the crystal's structure and ground state.", "Another structure of this formula, one from the Materials Project in space group P-1, lies 5 meV per atom below the crystal.", "The Ir ions lie on a symmetry axis and, by a rough count from the net moment, may have their d level partly filled. Uniform strains that split it led to no clearly lower state, but no run started from a Jahn–Teller distortion that alternates from ion to ion. So r²SCAN could have missed a gap that needs such a distortion, or an order of the orbitals or charges.", "Spin–orbit coupling takes the ground state's density of states at the Fermi level from 0.41 to 0.18 per eV per atom."]}, "run_times": {"this_property": ["HSE06 single point with band energies, 223 runs (10 atoms, 5×5×5 k-mesh, spin-polarised): from 83 s (bands at 2 k-points) to 16 min (bands at 16 k-points) on 16 vCPUs, summing to 22 h.", "PBEsol+U single point, 3 runs (10 atoms, 16 k-points, spin-polarised): 4 to 6 s each on 4 vCPUs (AMD EPYC), summing to 15 s.", "PBEsol+U search for the lowest filling of the orbitals (10 atoms, 16 k-points, spin-polarised, light settings): 35 s on 4 vCPUs (AMD EPYC).", "PBEsol+U single point (10 atoms, 16 k-points, spin-polarised): 7 s on 4 vCPUs (AMD EPYC).", "Together these used 351 vCPU-hours."]}}